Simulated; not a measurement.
{"series": "on hydroxylated hexagonal La₂O₃(0001), with 10.0 OH per nm²: HY replaces a surface OH with Y, releasing H₂O", "what_changes": "the molecule HY", "about": "These values are gathered from the members' own records, and the series may have further members that aren't given here. A pair of members is compared in the methods that have both. The methods disagree on it if two put it in opposite orders, each by more than any stated margin, and it's otherwise too close to tell if one is within that margin. Signs are counted likewise. A percentage is null where the mean size is within the margin. Agreement between methods doesn't show that they're right.", "quantities": [{"quantity": "the barrier from the lowest earlier minimum on the surface to the saddle, in eV", "methods_and_checks": ["Plane-wave PAW DFT on slabs in the DFT code, with no zero-point terms. A learned potential proposed the structures, r²SCAN+rVV10 converged them, and any other method is a single point on those. This sort of step hasn't been checked against measurements. Where 17 of our saddles' energies from the gas were set against experiments, mostly for small molecules on silicon and metals, r²SCAN+rVV10 was off by 0.38 eV on average (70% of their mean size), and too low in 16. On the same structures the error was 0.30 eV (55%) in rev-vdW-DF2, 0.28 eV (51%) in RPBE. RPBE has no dispersion term, so can put a state that dispersion binds, as it does a large adsorbed molecule, far too high. The methods' agreement is therefore also counted without it."], "members": [{"member": "AcOH", "note": "A path with no barrier was found."}, {"member": "EtSH", "note": "Only a later part of the step has a saddle."}, {"member": "HCOOH", "note": "A path with no barrier was found."}, {"member": "H₂O₂", "note": "Its own record lists a doubt. It counts from the gas bound at another site.", "r²SCAN+rVV10": 0.45, "HSE06-D3(BJ)": 0.51, "rev-vdW-DF2": 0.43, "RPBE": 0.38, "ωB97M-V": 0.53}, {"member": "H₂S", "note": "A path with no barrier was found."}, {"member": "MeOH", "note": "Only a part of the step has a saddle."}, {"member": "MeSO₃H", "note": "A path with no barrier was found."}, {"member": "NH₃", "note": "Its own record lists a doubt. It counts from the gas bound at another site.", "r²SCAN+rVV10": 0.95, "HSE06-D3(BJ)": 0.91, "rev-vdW-DF2": 0.91, "RPBE": 0.99, "ωB97M-V": 1.08}, {"member": "N₂H₄", "note": "Its own record lists a doubt. It counts from the gas bound at another site. Its saddle is very loose, or another motion's.", "r²SCAN+rVV10": 1.27, "HSE06-D3(BJ)": 1.29, "rev-vdW-DF2": 1.21, "RPBE": 1.19, "ωB97M-V": 1.47}, {"member": "aniline", "note": "Only a part of the step has a saddle."}, {"member": "phenol", "note": "Its own record lists a doubt. Its path starts with one bond already parted, for which no saddle was located.", "r²SCAN+rVV10": 0.03, "HSE06-D3(BJ)": 0.04, "rev-vdW-DF2": 0.05, "RPBE": 0.07, "ωB97M-V": 0.06}, {"member": "tBuOH", "note": "The path rises with no saddle."}], "agreement": {"margin": 0.03, "all methods but RPBE": {"on_each_member's_sign": {"agree": 3, "disagree": 0, "too_close_to_tell": 1}, "on_each_pair's_order": {"agree": 6, "disagree": 0}}, "all methods": {"on_each_member's_sign": {"agree": 3, "disagree": 0, "too_close_to_tell": 1}, "on_each_pair's_order": {"agree": 6, "disagree": 0}}, "HSE06-D3(BJ) against r²SCAN+rVV10": {"on_each_member's_sign": {"agree": 3, "disagree": 0, "too_close_to_tell": 1}, "on_each_pair's_order": {"agree": 6, "disagree": 0}, "mean_difference": 0.0125, "mean_absolute_difference_as_percent_of_the_mean_size": 4.8, "mean_absolute_difference_in_changes_between_members_as_percent_of_their_mean_size": 7.3}, "rev-vdW-DF2 against r²SCAN+rVV10": {"on_each_member's_sign": {"agree": 3, "disagree": 0, "too_close_to_tell": 1}, "on_each_pair's_order": {"agree": 6, "disagree": 0}, "mean_difference": -0.025, "mean_absolute_difference_as_percent_of_the_mean_size": 5.2, "mean_absolute_difference_in_changes_between_members_as_percent_of_their_mean_size": 6.2}, "ωB97M-V against r²SCAN+rVV10": {"on_each_member's_sign": {"agree": 3, "disagree": 0, "too_close_to_tell": 1}, "on_each_pair's_order": {"agree": 6, "disagree": 0}, "mean_difference": 0.11, "mean_absolute_difference_as_percent_of_the_mean_size": 16.3, "mean_absolute_difference_in_changes_between_members_as_percent_of_their_mean_size": 13.3}, "RPBE against r²SCAN+rVV10": {"on_each_member's_sign": {"agree": 3, "disagree": 0, "too_close_to_tell": 1}, "on_each_pair's_order": {"agree": 6, "disagree": 0}, "mean_difference": -0.0175, "mean_absolute_difference_as_percent_of_the_mean_size": 8.5, "mean_absolute_difference_in_changes_between_members_as_percent_of_their_mean_size": 11.1}}}, {"quantity": "the largest rise on the whole way from the reactants to the products, any desorption included, in eV"}, {"quantity": "the saddle's energy from the gas, in eV", "methods_and_checks": ["Plane-wave PAW DFT on slabs in the DFT code, with no zero-point terms. A learned potential proposed the structures, r²SCAN+rVV10 converged them, and any other method is a single point on those. This sort of step hasn't been checked against measurements. Where 17 of our saddles' energies from the gas were set against experiments, mostly for small molecules on silicon and metals, r²SCAN+rVV10 was off by 0.38 eV on average (70% of their mean size), and too low in 16. On the same structures the error was 0.30 eV (55%) in rev-vdW-DF2, 0.28 eV (51%) in RPBE. RPBE has no dispersion term, so can put a state that dispersion binds, as it does a large adsorbed molecule, far too high. The methods' agreement is therefore also counted without it."], "members": [{"member": "AcOH", "note": "A path with no barrier was found."}, {"member": "EtSH", "note": "Only a later part of the step has a saddle."}, {"member": "HCOOH", "note": "A path with no barrier was found."}, {"member": "H₂O₂", "note": "Its own record lists a doubt.", "r²SCAN+rVV10": -0.86, "HSE06-D3(BJ)": -0.74, "rev-vdW-DF2": -0.74, "RPBE": -0.16, "ωB97M-V": -0.67}, {"member": "H₂S", "note": "A path with no barrier was found."}, {"member": "MeOH", "note": "Only a part of the step has a saddle."}, {"member": "MeSO₃H", "note": "A path with no barrier was found."}, {"member": "NH₃", "note": "Its own record lists a doubt.", "r²SCAN+rVV10": 0.27, "HSE06-D3(BJ)": 0.21, "rev-vdW-DF2": 0.32, "RPBE": 0.86, "ωB97M-V": 0.44}, {"member": "N₂H₄", "note": "Its own record lists a doubt. Its saddle is very loose, or another motion's.", "r²SCAN+rVV10": 0.27, "HSE06-D3(BJ)": 0.26, "rev-vdW-DF2": 0.33, "RPBE": 0.96, "ωB97M-V": 0.5}, {"member": "aniline", "note": "Only a part of the step has a saddle."}, {"member": "phenol", "note": "Its own record lists a doubt. Its path starts with one bond already parted, for which no saddle was located.", "r²SCAN+rVV10": -1.21, "HSE06-D3(BJ)": -1.35, "rev-vdW-DF2": -1.04, "RPBE": 0.0, "ωB97M-V": -1.01}, {"member": "tBuOH", "note": "The path rises with no saddle."}], "agreement": {"margin": 0.03, "all methods but RPBE": {"on_each_member's_sign": {"agree": 4, "disagree": 0}, "on_each_pair's_order": {"agree": 5, "disagree": 0, "too_close_to_tell": 1}}, "all methods": {"on_each_member's_sign": {"agree": 3, "disagree": 0, "too_close_to_tell": 1}, "on_each_pair's_order": {"agree": 4, "disagree": 1, "too_close_to_tell": 1}}, "HSE06-D3(BJ) against r²SCAN+rVV10": {"on_each_member's_sign": {"agree": 4, "disagree": 0}, "on_each_pair's_order": {"agree": 5, "disagree": 0, "too_close_to_tell": 1}, "mean_difference": -0.0225, "mean_absolute_difference_as_percent_of_the_mean_size": 12.6, "mean_absolute_difference_in_changes_between_members_as_percent_of_their_mean_size": 14.9}, "rev-vdW-DF2 against r²SCAN+rVV10": {"on_each_member's_sign": {"agree": 4, "disagree": 0}, "on_each_pair's_order": {"agree": 5, "disagree": 0, "too_close_to_tell": 1}, "mean_difference": 0.1, "mean_absolute_difference_as_percent_of_the_mean_size": 15.3, "mean_absolute_difference_in_changes_between_members_as_percent_of_their_mean_size": 7.5}, "ωB97M-V against r²SCAN+rVV10": {"on_each_member's_sign": {"agree": 4, "disagree": 0}, "on_each_pair's_order": {"agree": 5, "disagree": 0, "too_close_to_tell": 1}, "mean_difference": 0.197, "mean_absolute_difference_as_percent_of_the_mean_size": 30.3, "mean_absolute_difference_in_changes_between_members_as_percent_of_their_mean_size": 3.4}, "RPBE against r²SCAN+rVV10": {"on_each_member's_sign": {"agree": 3, "disagree": 0, "too_close_to_tell": 1}, "on_each_pair's_order": {"agree": 4, "disagree": 1, "too_close_to_tell": 1}, "mean_difference": 0.797, "mean_absolute_difference_as_percent_of_the_mean_size": 122.2, "mean_absolute_difference_in_changes_between_members_as_percent_of_their_mean_size": 33.6}}}, {"quantity": "the reaction energy, in eV", "methods_and_checks": ["Plane-wave PAW DFT on slabs in the DFT code, with no zero-point terms. A learned potential proposed the structures, r²SCAN+rVV10 converged them, and any other method is a single point on those. This sort of step hasn't been checked against measurements. Where 17 of our saddles' energies from the gas were set against experiments, mostly for small molecules on silicon and metals, r²SCAN+rVV10 was off by 0.38 eV on average (70% of their mean size), and too low in 16. On the same structures the error was 0.30 eV (55%) in rev-vdW-DF2, 0.28 eV (51%) in RPBE. RPBE has no dispersion term, so can put a state that dispersion binds, as it does a large adsorbed molecule, far too high. The methods' agreement is therefore also counted without it."], "members": [{"member": "AcOH", "note": "Its own record lists a doubt.", "r²SCAN+rVV10": -0.96, "HSE06-D3(BJ)": -1.01, "rev-vdW-DF2": -0.85, "RPBE": -0.45, "ωB97M-V": -1.0}, {"member": "EtSH", "note": "Its own record lists a doubt. Its barrier is out of a deeper well, in which a bond has already changed.", "r²SCAN+rVV10": -0.22, "HSE06-D3(BJ)": -0.48, "rev-vdW-DF2": -0.15, "RPBE": 0.23, "ωB97M-V": -0.25}, {"member": "HCOOH", "note": "Its own record lists a doubt.", "r²SCAN+rVV10": -0.98, "HSE06-D3(BJ)": -1.01, "rev-vdW-DF2": -0.87, "RPBE": -0.57, "ωB97M-V": -1.0}, {"member": "H₂O₂", "note": "Its own record lists a doubt.", "r²SCAN+rVV10": -0.59, "HSE06-D3(BJ)": -0.53, "rev-vdW-DF2": -0.59, "RPBE": -0.38, "ωB97M-V": -0.48}, {"member": "H₂S", "note": "Its own record lists a doubt.", "r²SCAN+rVV10": -0.29, "HSE06-D3(BJ)": -0.51, "rev-vdW-DF2": -0.23, "RPBE": -0.12, "ωB97M-V": -0.32}, {"member": "MeOH", "note": "Its own record lists a doubt.", "r²SCAN+rVV10": -0.09, "HSE06-D3(BJ)": -0.13, "rev-vdW-DF2": -0.08, "RPBE": 0.14, "ωB97M-V": -0.1}, {"member": "MeSO₃H", "note": "Its own record lists a doubt.", "r²SCAN+rVV10": -1.76, "HSE06-D3(BJ)": -1.93, "rev-vdW-DF2": -1.58, "RPBE": -1.0, "ωB97M-V": -1.84}, {"member": "NH₃", "note": "Its own record lists a doubt.", "r²SCAN+rVV10": 0.91, "HSE06-D3(BJ)": 0.82, "rev-vdW-DF2": 0.89, "RPBE": 0.96, "ωB97M-V": 0.87}, {"member": "N₂H₄", "note": "Its own record lists a doubt.", "r²SCAN+rVV10": 0.59, "HSE06-D3(BJ)": 0.51, "rev-vdW-DF2": 0.58, "RPBE": 0.93, "ωB97M-V": 0.66}, {"member": "aniline", "note": "Its own record lists a doubt. In RPBE another of its products lies lower.", "r²SCAN+rVV10": 0.31, "HSE06-D3(BJ)": 0.09, "rev-vdW-DF2": 0.39, "RPBE": 0.92, "ωB97M-V": 0.29}, {"member": "phenol", "note": "Its own record lists a doubt.", "r²SCAN+rVV10": -0.62, "HSE06-D3(BJ)": -0.79, "rev-vdW-DF2": -0.54, "RPBE": -0.11, "ωB97M-V": -0.65}, {"member": "tBuOH", "note": "Its own record lists a doubt.", "r²SCAN+rVV10": 0.0, "HSE06-D3(BJ)": -0.12, "rev-vdW-DF2": 0.08, "RPBE": 0.71, "ωB97M-V": -0.05}], "agreement": {"margin": 0.03, "all methods but RPBE": {"on_each_member's_sign": {"agree": 11, "disagree": 1}, "on_each_pair's_order": {"agree": 61, "disagree": 1, "too_close_to_tell": 4}}, "all methods": {"on_each_member's_sign": {"agree": 9, "disagree": 3}, "on_each_pair's_order": {"agree": 57, "disagree": 2, "too_close_to_tell": 7}}, "HSE06-D3(BJ) against r²SCAN+rVV10": {"on_each_member's_sign": {"agree": 11, "disagree": 0, "too_close_to_tell": 1}, "on_each_pair's_order": {"agree": 61, "disagree": 0, "too_close_to_tell": 5}, "mean_difference": -0.116, "mean_absolute_difference_as_percent_of_the_mean_size": 20.6, "mean_absolute_difference_in_changes_between_members_as_percent_of_their_mean_size": 13.0}, "rev-vdW-DF2 against r²SCAN+rVV10": {"on_each_member's_sign": {"agree": 11, "disagree": 0, "too_close_to_tell": 1}, "on_each_pair's_order": {"agree": 64, "disagree": 0, "too_close_to_tell": 2}, "mean_difference": 0.0625, "mean_absolute_difference_as_percent_of_the_mean_size": 11.1, "mean_absolute_difference_in_changes_between_members_as_percent_of_their_mean_size": 7.8}, "ωB97M-V against r²SCAN+rVV10": {"on_each_member's_sign": {"agree": 11, "disagree": 0, "too_close_to_tell": 1}, "on_each_pair's_order": {"agree": 64, "disagree": 0, "too_close_to_tell": 2}, "mean_difference": -0.0142, "mean_absolute_difference_as_percent_of_the_mean_size": 7.2, "mean_absolute_difference_in_changes_between_members_as_percent_of_their_mean_size": 6.2}, "RPBE against r²SCAN+rVV10": {"on_each_member's_sign": {"agree": 9, "disagree": 2, "too_close_to_tell": 1}, "on_each_pair's_order": {"agree": 60, "disagree": 1, "too_close_to_tell": 5}, "mean_difference": 0.413, "mean_absolute_difference_as_percent_of_the_mean_size": 67.8, "mean_absolute_difference_in_changes_between_members_as_percent_of_their_mean_size": 30.5}}}, {"quantity": "the adsorption energy, in eV", "methods_and_checks": ["Plane-wave PAW DFT on slabs in the DFT code, with no zero-point terms. A learned potential proposed the structures, r²SCAN+rVV10 converged them, and any other method is a single point on those. This sort of step hasn't been checked against measurements. Where 17 of our saddles' energies from the gas were set against experiments, mostly for small molecules on silicon and metals, r²SCAN+rVV10 was off by 0.38 eV on average (70% of their mean size), and too low in 16. On the same structures the error was 0.30 eV (55%) in rev-vdW-DF2, 0.28 eV (51%) in RPBE. RPBE has no dispersion term, so can put a state that dispersion binds, as it does a large adsorbed molecule, far too high. The methods' agreement is therefore also counted without it."], "members": [{"member": "EtSH", "note": "Its own record lists a doubt. Its path starts with one bond already parted, for which no saddle was located. Its barrier is out of a deeper well, in which a bond has already changed.", "r²SCAN+rVV10": -0.63, "HSE06-D3(BJ)": -0.7, "rev-vdW-DF2": -0.52, "RPBE": 0.25, "ωB97M-V": -0.58}, {"member": "H₂O₂", "note": "Its own record lists a doubt. In its adsorbed state a bond of the surface's own has already changed.", "r²SCAN+rVV10": -1.31, "HSE06-D3(BJ)": -1.25, "rev-vdW-DF2": -1.17, "RPBE": -0.53, "ωB97M-V": -1.2}, {"member": "H₂S", "note": "Its own record lists a doubt.", "r²SCAN+rVV10": -0.54, "HSE06-D3(BJ)": -0.61, "rev-vdW-DF2": -0.46, "RPBE": 0.08, "ωB97M-V": -0.43}, {"member": "MeOH", "note": "Its own record lists a doubt. In its adsorbed state a bond of the surface's own has already changed.", "r²SCAN+rVV10": -1.08, "HSE06-D3(BJ)": -1.08, "rev-vdW-DF2": -0.95, "RPBE": -0.27, "ωB97M-V": -1.03}, {"member": "NH₃", "note": "Its own record lists a doubt. In its adsorbed state a bond of the surface's own has already changed.", "r²SCAN+rVV10": -0.68, "HSE06-D3(BJ)": -0.69, "rev-vdW-DF2": -0.59, "RPBE": -0.13, "ωB97M-V": -0.63}, {"member": "N₂H₄", "note": "Its own record lists a doubt. In its adsorbed state a bond of the surface's own has already changed.", "r²SCAN+rVV10": -1.0, "HSE06-D3(BJ)": -1.03, "rev-vdW-DF2": -0.88, "RPBE": -0.23, "ωB97M-V": -0.97}, {"member": "aniline", "note": "Its own record lists a doubt. In its adsorbed state a bond of the surface's own has already changed.", "r²SCAN+rVV10": -1.11, "HSE06-D3(BJ)": -1.3, "rev-vdW-DF2": -0.92, "RPBE": 0.27, "ωB97M-V": -1.11}, {"member": "tBuOH", "note": "Its own record lists a doubt.", "r²SCAN+rVV10": -1.18, "HSE06-D3(BJ)": -1.23, "rev-vdW-DF2": -1.04, "RPBE": -0.17, "ωB97M-V": -1.12}], "agreement": {"margin": 0.03, "all methods but RPBE": {"on_each_member's_sign": {"agree": 8, "disagree": 0}, "on_each_pair's_order": {"agree": 23, "disagree": 2, "too_close_to_tell": 3}}, "all methods": {"on_each_member's_sign": {"agree": 5, "disagree": 3}, "on_each_pair's_order": {"agree": 16, "disagree": 9, "too_close_to_tell": 3}}, "HSE06-D3(BJ) against r²SCAN+rVV10": {"on_each_member's_sign": {"agree": 8, "disagree": 0}, "on_each_pair's_order": {"agree": 23, "disagree": 2, "too_close_to_tell": 3}, "mean_difference": -0.045, "mean_absolute_difference_as_percent_of_the_mean_size": 6.4, "mean_absolute_difference_in_changes_between_members_as_percent_of_their_mean_size": 24.2}, "rev-vdW-DF2 against r²SCAN+rVV10": {"on_each_member's_sign": {"agree": 8, "disagree": 0}, "on_each_pair's_order": {"agree": 27, "disagree": 0, "too_close_to_tell": 1}, "mean_difference": 0.125, "mean_absolute_difference_as_percent_of_the_mean_size": 13.3, "mean_absolute_difference_in_changes_between_members_as_percent_of_their_mean_size": 11.8}, "ωB97M-V against r²SCAN+rVV10": {"on_each_member's_sign": {"agree": 8, "disagree": 0}, "on_each_pair's_order": {"agree": 26, "disagree": 0, "too_close_to_tell": 2}, "mean_difference": 0.0575, "mean_absolute_difference_as_percent_of_the_mean_size": 6.1, "mean_absolute_difference_in_changes_between_members_as_percent_of_their_mean_size": 12.6}, "RPBE against r²SCAN+rVV10": {"on_each_member's_sign": {"agree": 5, "disagree": 3}, "on_each_pair's_order": {"agree": 20, "disagree": 6, "too_close_to_tell": 2}, "mean_difference": 0.85, "mean_absolute_difference_as_percent_of_the_mean_size": 90.3, "mean_absolute_difference_in_changes_between_members_as_percent_of_their_mean_size": 85.4}}}]}